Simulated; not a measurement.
{"conductor": "TiAl (L10)", "space_group": "P4/mmm (123)", "shape": "a free-standing (001) film with both faces ending in Al", "atoms_in_the_bare_cut's_repeat": "Al5Ti4", "nominal_thickness_nm_at_r²SCAN's_lattice": 1.83, "series": ["The (001) films of TiAl (L10) with both faces ending in Al", "Conductors' bare films of about 1.8 nm in thickness"], "about": "The ballistic conductance counts the channels that are open along the current, with the atoms at rest. It's the most that this perfect periodic structure could pass, with ideal contacts, and isn't a resistivity: a real line conducts far less once it's longer than a mean free path, and roughness can scatter its surface's states most.", "method": "Plane-wave PAW DFT in VASP, in r²SCAN, PBEsol and RPBE, at 450 eV, with the datasets Al and Ti_pv, about 15 Å of vacuum and no dipole correction. The structure is r²SCAN's, and in PBEsol and RPBE it's scaled evenly to that method's own bulk volume, without being relaxed again. The self-consistent run, which gives the work function, has a Gaussian smearing of 0.06 eV, and k-points that span 60 Å or more. In its fixed potential we took the bands and their slopes at 1080 k-points in r²SCAN, on a mesh that is 3 times as fine near the Fermi level. Our own script then continued each level linearly across its cell of that mesh, found the chemical potential at 300 K, and averaged the number of open channels over the electrons' energies. The bulk's values are calculated likewise, along the same direction. The nominal thickness is that of a layer that holds the conductor's atoms at the bulk's mean volume for an atom. The excess energy is at 0 K, over as much of the bulk crystal as its atoms make, with the rest as Al metal. That is a lower bound, as the conductor may form a richer compound before it can stand beside that element. 1 fΩ m² is 10⁻¹⁵ Ω m², and one quantum is 77.5 µS.", "structure_found_by": "It's a flat cut through the crystal. It keeps r²SCAN's bulk lattice along its plane, in the shortest repeat. PBEsol relaxed all its atoms, both as cut and from a shaken start with no symmetry. The shaken one ended no lower, to within 5 meV, so r²SCAN then relaxed the other. Longer repeats and other packings weren't searched, so it needn't be the lowest form, and a real film might reconstruct or break up. r²SCAN's relaxation has 0.1 eV of smearing, and k-points that span 40 Å or more. With those it also tried a start with parallel moments and one with mixed signs. No moment of 0.1 μB stayed that lowers the cell by 3 meV, so the final runs start with no spin.", "tests": "Our sums gave free electrons' exact conductance within 1% in one, two and three dimensions, but they can miscount at a node or a small gap, usually upwards, unless the mesh there is very fine. Several metals' bulk conductances are within about 1% of those that a second code, our DFT code, gave by another method, and CoSi's and CuAl2's within 3%. A finer mesh moved most tested bulks' by at most about 1%. In seven films, of Cu, Ru, Mo, NiAl, MoP, CoSi and NbAs, a cutoff of 600 eV, 5 Å more vacuum, denser k-points or a finer mesh for the bands moved r²SCAN's conductance by at most 1.1%, its excess energy by 0.4% and its work function by 0.03 eV (0.7%). ", "lab_check": "The conductance hasn't been checked against measurements. The work functions missed our check, on 24 clean faces of ten elements, in films of 1.5 nm or more, against Derry, Kern and Worth's recommended values (as arXiv:1902.07811 quotes them). On average r²SCAN's were 0.28 eV (5.9%) off, PBEsol's 0.20 eV (4.2%) and RPBE's 0.41 eV (8.7%), mostly too low, where our mark was 5%. Their changes between faces were 38 to 43% off, against a mark of 35%, though about 89% had the right sign.", "doubts": ["Its planes and directions are indexed in the four-atom, face-centred cell."], "results": {"r²SCAN": {"ballistic_conductance_along": {"[1-10]": {"in_quanta_of_2e2_over_h_per_nm_of_width": 15.9, "per_area_of_the_cross_section_per_fOhm_m2": 0.675, "the_bulk's_per_fOhm_m2": 0.841, "over_the_bulk's": 0.803, "quanta_with_the_chemical_potential_shifted_by_eV": {"-0.2": 16.8, "-0.1": 16.3, "+0.1": 14.6, "+0.2": 12.3}, "conductivity_over_the_bulk's_if_all_states_had_one_lifetime": 0.755}, "[100]": {"in_quanta_of_2e2_over_h_per_nm_of_width": 16.1, "per_area_of_the_cross_section_per_fOhm_m2": 0.68, "the_bulk's_per_fOhm_m2": 0.853, "over_the_bulk's": 0.797, "quanta_with_the_chemical_potential_shifted_by_eV": {"-0.2": 16.8, "-0.1": 16.4, "+0.1": 14.6, "+0.2": 12.5}, "conductivity_over_the_bulk's_if_all_states_had_one_lifetime": 0.755}}, "density_of_states_at_the_chemical_potential_per_eV_and_atom_of_the_conductor": 0.651, "the_bulk's_density_of_states": 0.778, "work_function_eV": 4.05, "excess_energy_eV_per_atom": 0.148, "excess_energy_per_nominal_surface_J_m2": 1.35}, "PBEsol": {"lengths_scaled_by": 0.9942, "ballistic_conductance_along": {"[1-10]": {"in_quanta_of_2e2_over_h_per_nm_of_width": 16.7, "per_area_of_the_cross_section_per_fOhm_m2": 0.71, "the_bulk's_per_fOhm_m2": 0.887, "over_the_bulk's": 0.8, "quanta_with_the_chemical_potential_shifted_by_eV": {"-0.2": 18.5, "-0.1": 18.1, "+0.1": 14.0, "+0.2": 12.4}, "conductivity_over_the_bulk's_if_all_states_had_one_lifetime": 0.683}, "[100]": {"in_quanta_of_2e2_over_h_per_nm_of_width": 16.5, "per_area_of_the_cross_section_per_fOhm_m2": 0.704, "the_bulk's_per_fOhm_m2": 0.895, "over_the_bulk's": 0.787, "quanta_with_the_chemical_potential_shifted_by_eV": {"-0.2": 18.0, "-0.1": 18.0, "+0.1": 14.0, "+0.2": 12.4}, "conductivity_over_the_bulk's_if_all_states_had_one_lifetime": 0.683}}, "density_of_states_at_the_chemical_potential_per_eV_and_atom_of_the_conductor": 0.945, "the_bulk's_density_of_states": 0.891, "work_function_eV": 4.13, "excess_energy_eV_per_atom": 0.152, "excess_energy_per_nominal_surface_J_m2": 1.4}, "RPBE": {"lengths_scaled_by": 1.0112, "ballistic_conductance_along": {"[1-10]": {"in_quanta_of_2e2_over_h_per_nm_of_width": 15.9, "per_area_of_the_cross_section_per_fOhm_m2": 0.666, "the_bulk's_per_fOhm_m2": 0.842, "over_the_bulk's": 0.791, "quanta_with_the_chemical_potential_shifted_by_eV": {"-0.2": 17.8, "-0.1": 16.8, "+0.1": 13.8, "+0.2": 11.7}, "conductivity_over_the_bulk's_if_all_states_had_one_lifetime": 0.71}, "[100]": {"in_quanta_of_2e2_over_h_per_nm_of_width": 15.9, "per_area_of_the_cross_section_per_fOhm_m2": 0.665, "the_bulk's_per_fOhm_m2": 0.849, "over_the_bulk's": 0.783, "quanta_with_the_chemical_potential_shifted_by_eV": {"-0.2": 17.2, "-0.1": 16.8, "+0.1": 13.9, "+0.2": 11.9}, "conductivity_over_the_bulk's_if_all_states_had_one_lifetime": 0.71}}, "density_of_states_at_the_chemical_potential_per_eV_and_atom_of_the_conductor": 0.816, "the_bulk's_density_of_states": 0.905, "work_function_eV": 3.96, "excess_energy_eV_per_atom": 0.131, "excess_energy_per_nominal_surface_J_m2": 1.17}}, "agreement_on_the_conductance_per_area": {"[1-10]": {"range_across_methods_as_percent_of_their_mean": 6, "it_is": "below the bulk's in every method"}, "[100]": {"range_across_methods_as_percent_of_their_mean": 6, "it_is": "below the bulk's in every method"}}, "inside_the_film": {"about": "In r²SCAN. The shares of the conductance along [1-10] weigh each state by its projections on the atoms' spheres, which favour d orbitals.", "layers": 9, "spacings_of_the_top_layers_in_the_bulk_and_here_A": [[2.032, 1.875], [2.032, 2.067], [2.032, 2.027]], "percent_of_the_conductance_by_layer_from_the_top": [["Al", 1.9], ["Ti", 18.8], ["Al", 1.2], ["Ti", 27.4], ["Al", 1.4], ["Ti", 27.4], ["Al", 1.2], ["Ti", 18.8], ["Al", 1.9]]}, "structure_in_r²SCAN": {"repeat_A": [[2.8119, 0.0, 0.0], [0.0, 2.8119, 0.0]], "currents'_directions": {"[1-10]": [1.0, 0.0, 0.0], "[100]": [0.707, 0.707, 0.0]}, "atoms_A": [["Al", 0.0, 0.0, 7.661], ["Ti", 1.406, 1.406, 9.537], ["Al", 0.0, 0.0, 11.604], ["Ti", 1.406, 1.406, 13.631], ["Al", 0.0, 0.0, 15.65], ["Ti", 1.406, 1.406, 17.669], ["Al", 0.0, 0.0, 19.696], ["Ti", 1.406, 1.406, 21.763], ["Al", 0.0, 0.0, 23.639]]}, "run_times": ["r²SCAN relaxation of a bulk crystal, in VASP, 3 runs (1 to 2 atoms): 12 to 28 s each on 16 vCPUs (AMD EPYC).", "r²SCAN bands of a bulk crystal, in VASP (2 atoms): 629 s on 16 vCPUs (Intel Xeon).", "PBEsol relaxation of a bulk crystal, in VASP, 4 runs (1 to 2 atoms): 6 to 22 s each on 16 vCPUs (AMD EPYC).", "PBEsol bands of a bulk crystal, in VASP (2 atoms): 284 s on 16 vCPUs (AMD EPYC).", "RPBE relaxation of a bulk crystal, in VASP, 4 runs (1 to 2 atoms): 6 to 23 s each on 16 vCPUs (AMD EPYC).", "RPBE bands of a bulk crystal, in VASP (2 atoms): 62 s on 16 vCPUs (AMD EPYC).", "PBEsol relaxation of a film, in VASP, 2 runs (9 atoms): 157 to 603 s each on 16 vCPUs (AMD EPYC, Intel Xeon).", "r²SCAN relaxation of a film, in VASP (9 atoms): 314 s on 16 vCPUs (Intel Xeon).", "r²SCAN single point of a film, in VASP, 2 runs (9 atoms): 1,472 to 2,040 s each on 16 vCPUs (AMD EPYC).", "r²SCAN bands of a film, in VASP (9 atoms): 2,339 s on 16 vCPUs (Intel Xeon).", "r²SCAN single point of a bulk crystal, in VASP, 2 runs (1 to 2 atoms): 20 to 59 s each on 16 vCPUs (AMD EPYC).", "PBEsol bands of a film, in VASP (9 atoms): 1,007 s on 16 vCPUs (Intel Xeon).", "PBEsol single point of a bulk crystal, in VASP, 2 runs (1 to 2 atoms): 5 to 29 s each on 16 vCPUs (AMD EPYC).", "RPBE bands of a film, in VASP (9 atoms): 1,024 s on 16 vCPUs (AMD EPYC).", "RPBE single point of a bulk crystal, in VASP, 2 runs (1 to 2 atoms): 16 to 37 s each on 16 vCPUs (AMD EPYC, Intel Xeon)."]}